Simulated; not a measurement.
{"formula": "Cu2SiS3", "space_group": "Cc", "property": "band gap", "method": {"name": "HSE06, without phonons or spin–orbit coupling, but for the values that name the coupling", "program": "dft", "known_error": "In our tests on 80 compounds of Cu or Ag, HSE06 missed the measured gap by 0.35 eV on average, and was usually too narrow."}, "notes": ["HSE06's band edges were sought on its k-mesh, at points where the ground state's bands lie at or near their edges, and where its own levels pointed to a narrower gap. So a place that symmetry doesn't fix is usually taken from those bands, and is only rough.", "Coordinates of k are in the reciprocal axes of the conventional cell.", "The remaining notes are on the crystal's structure and ground state.", "A crystal with this formula and space group has been made, but this one began from another, predicted structure, and needn't have the same arrangement of atoms."], "caution": "The crystal's structure or ground state is in some doubt; see the notes after the results.", "values": {"band_gap_eV": 1.76, "gap_type": "indirect", "valence_top_at": "Γ", "conduction_bottom_at": "near k = (0, 0.57, 0)", "least_direct_gap_eV": 1.83, "least_direct_gap_at": "Γ", "band_gap_with_spin_orbit_eV": 1.76}, "measured": ["Measured: band gap 2.56 eV (powder)."], "structure": {"cell": {"a": 10.975, "b": 6.319, "c": 7.01, "beta": 120.54}, "sites": [["Cu", "4a", 0, 0.0807, 0], ["Cu", "4a", 0.1671, 0.4139, 0.5263], ["Si", "4a", 0.3163, 0.0831, 0.9914], ["S", "4a", 0.1274, 0.0865, 0.3744], ["S", "4a", 0.2924, 0.4044, 0.9005], ["S", "4a", 0.4456, 0.0746, 0.3682]], "relaxed_in": "r²SCAN", "starting_structure": "a calculated one from the Alexandria database"}, "ground_state": {"method": "r²SCAN", "program": "dft", "energy_above_hull_meV_per_atom": 22, "band_gap_eV": 0.98, "magnetic_order": "none"}, "notes_on_the_results": {"notes": ["Spin–orbit coupling doesn't change the gap in r²SCAN on this structure, and so is taken not to change HSE06's.", "The remaining notes are on the crystal's structure and ground state.", "Another structure of this formula, one from the Materials Project in space group Cc too but with its atoms arranged differently, lies 16 meV per atom below the crystal."]}, "run_times": {"this_property": ["HSE06 single point with band energies (12 atoms, 75 k-points, bands at 7 k-points): 45 s on 16 vCPUs (AMD EPYC).", "r²SCAN+SOC single point with band energies (12 atoms, 72 k-points, with a search for the band edges over many further k-points): 37 s on 16 vCPUs (AMD EPYC).", "Together these used 22 vCPU-minutes.", "Of these, the runs added for a study of the band edges with spin–orbit coupling (methods run: r²SCAN+SOC) used 9.9 vCPU-minutes.", "A calculation may also rest on runs that weren't added for it."]}}